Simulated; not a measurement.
{"formula": "TlCuAsO4", "space_group": "C2/c", "property": "lattice thermal conductivity", "of": {"temperature_K": 300}, "method": {"name": "the phonons' Boltzmann equation with three-phonon, four-phonon and isotope scattering but none by spins, and wave-like tunnelling between branches, on forces from r²SCAN", "program": "The DFT code, phono3py 4.13 and FourPhonon 1.3, with our own scripts for the force constants", "known_error": "In our test of r²SCAN near 300 K on 44 crystals that are bonded in three dimensions, it lay typically 13% above single crystals' measured values and 50% above polycrystals', and one in ten was off by a factor of 2. None of those was a metal or a magnet, or held hydrogen."}, "notes": ["The crystal is taken as perfectly ordered, and any mixing of its elements on one kind of site, as in a solid solution, would usually lower the conductivity, and greatly if their masses differ widely.", "The conductivity is a mean over directions, for the perfect lattice as it is at 0 K, whether or not that survives to this temperature.", "The force constants were fitted to the forces in 70 randomly displaced supercells, with Born charges found by perturbation theory with PBEsol+U, on the crystal as relaxed in that, with a U of 7 eV on Cu.", "The forces are those of the antiferromagnetic state that was calculated, at 0 K. Heat that the spins carry is left out, and so is their scattering of phonons. That scattering would lower the lattice's part, above all where the spins are disordered. In our test at 300 K, MnF₂, MnO and MnTe, and NiO and Fe₂O₃ with a U, came out at 0.7 to 1.4 times their measured conductivities, but Cr₂O₃ at 3.4 times.", "The strongest bonds set the cubic forces' share, which says little of a loosely held atom.", "The carriers' medians are weighted by the heat that each mode carries, and that of the free path needn't be the product of the other two. These medians follow whichever modes still carry the heat, so more scattering can raise them.", "The carriers' speed along a direction is only its part that way, and the figures that name no direction are of the mean.", "Branches are counted from the lowest at each wavevector.", "The phonons' mesh has 210 wavevectors, and a listed mode's share of the heat is that of all its equivalent wavevectors together. The modes nearest Γ also stand for the longer waves that the mesh misses, so their shares, and those of the lowest frequencies, depend on the mesh. The four-phonon rates are sampled at random, so the lifetime and share of a mode that is scattered mostly that way can be far off.", "Tunnelling between branches is in the conductivity, and is left out of the shares of the heat and of the medians.", "The heat capacity and the diffusivity too are the vibrations' alone.", "Wavevectors q are in the reciprocal axes of the conventional cell.", "The vibrations are calculated without spin–orbit coupling, which can shift them with such heavy atoms.", "The remaining notes are on the crystal's structure and ground state.", "r²SCAN can choose the wrong magnetic order, or give one to a crystal that really has none."], "caution": "Some of these results are doubtful; see the notes after them.", "structure": {"cell": {"a": 6.904, "b": 7.112, "c": 18.327, "beta": 93.1}, "sites": [["Tl", "8f", -0.0004, 0.2029, 0.0624], ["Cu", "8f", 0.249, 0.0768, 0.7496], ["As", "8f", 0.0227, 0.3266, 0.8543], ["O", "8f", 0.1087, 0.1271, 0.6592], ["O", "8f", 0.1088, 0.473, 0.1602], ["O", "8f", 0.131, 0.3323, 0.9374], ["O", "8f", 0.1949, 0.3266, 0.7881]], "relaxed_in": "r²SCAN", "starting_structure": "a calculated one from the Materials Project"}, "values": {"conductivity_W_per_m_K": 1.1, "conductivity_by_axis_W_per_m_K": {"a": 1.1, "b": 1.4, "c": 0.61}, "isotopically_pure_conductivity_W_per_m_K": 1.1, "conductivity_in_100_nm_grains_W_per_m_K": 0.95, "conductivity_by_axis_within_one_100_nm_grain_W_per_m_K": {"a": 0.96, "b": 1.3, "c": 0.55}, "frequency_below_which_heat_is_carried_in_100_nm_grains_cm-1": {"50%": 67, "90%": 333}, "percent_of_heat_by_the_lowest_three_branches_in_100_nm_grains": 31, "lattice_thermal_diffusivity_mm2_per_s": 0.53, "isochoric_heat_capacity_MJ_per_m3_K": 2.0, "heat_carriers": {"median_free_path_nm": 3.4, "median_speed_km_per_s": 1.4, "median_lifetime_ps": 4.0, "percent_of_heat_capacity_that_carries_half_the_heat": 3.7}, "heat_carriers_along_the_best_direction": {"median_speed_km_per_s": 1.2, "median_lifetime_ps": 1.5, "percent_of_heat_capacity_that_carries_half_the_heat": 3.5}, "heat_carriers_along_the_worst_direction": {"median_speed_km_per_s": 0.8, "median_lifetime_ps": 6.5, "percent_of_heat_capacity_that_carries_half_the_heat": 0.81}, "frequency_below_which_heat_is_carried_cm-1": {"50%": 47, "90%": 303}, "percent_of_heat_by_frequency_cm-1": {"0 to 50": 51, "50 to 100": 11, "100 to 150": 10, "150 to 200": 9, "200 to 250": 5, "250 to 300": 4, "300 to 350": 2, "350 to 400": 3, "400 to 450": 1, "450 to 500": 2, "over 500": 3}, "percent_of_heat_by_branch": {"1": 16, "2": 14, "3": 8, "4": 5, "5": 2, "6": 2, "7 to 84": 53}, "modes_that_carry_the_most_heat": [{"branch": 1, "at": "q = (1/7, 0, 0)", "equivalent_wavevectors": 2, "frequency_cm-1": 10, "speed_km_per_s": 1.9, "lifetime_ps": 57, "percent_of_heat": 3.5}, {"branch": 2, "at": "q = (0, 1/5, 1/3)", "equivalent_wavevectors": 4, "frequency_cm-1": 21, "speed_km_per_s": 1.8, "lifetime_ps": 23, "percent_of_heat": 2.9}, {"branch": 3, "at": "q = (1/7, 0, 0)", "equivalent_wavevectors": 2, "frequency_cm-1": 17, "speed_km_per_s": 2.5, "lifetime_ps": 22, "percent_of_heat": 2.4}, {"branch": 2, "at": "q = (0, 1/5, 0)", "equivalent_wavevectors": 2, "frequency_cm-1": 18, "speed_km_per_s": 1.7, "lifetime_ps": 31, "percent_of_heat": 2.4}, {"branch": 1, "at": "q = (1/7, 0, −1/3)", "equivalent_wavevectors": 2, "frequency_cm-1": 12, "speed_km_per_s": 2.0, "lifetime_ps": 29, "percent_of_heat": 1.9}, {"branch": 2, "at": "q = (1/7, 0, 0)", "equivalent_wavevectors": 2, "frequency_cm-1": 13, "speed_km_per_s": 1.6, "lifetime_ps": 36, "percent_of_heat": 1.7}, {"branch": 1, "at": "q = (1/7, 1/5, −1/3)", "equivalent_wavevectors": 4, "frequency_cm-1": 16, "speed_km_per_s": 1.6, "lifetime_ps": 19, "percent_of_heat": 1.6}, {"branch": 2, "at": "q = (1/7, 1/5, 0)", "equivalent_wavevectors": 4, "frequency_cm-1": 19, "speed_km_per_s": 1.6, "lifetime_ps": 12, "percent_of_heat": 1.2}], "heat_capacity_weighted_anharmonic_linewidth_percent_of_frequency": 3.0, "cubic_forces_at_classical_thermal_displacements_percent_of_harmonic": 17, "four_phonon_percent_of_heat_carrying_phonons_scattering": 20, "tunnelling_percent_of_conductivity": 21}, "ground_state": {"method": "r²SCAN", "program": "dft", "energy_above_hull_meV_per_atom": 0, "magnetic_order": "antiferromagnetic"}, "notes_on_the_results": {"notes": ["The conductivity would be 24% higher without four-phonon scattering, and 1% lower in the relaxation-time approximation.", "Our own correction for the longest sound waves, which phono3py's mesh samples poorly, gives 9% of the conductivity.", "The grains' walls are taken to scatter every phonon. The conductivity in grains includes 0.22 W/(m K) of tunnelling, which was calculated again with the walls' scattering added to the modes' widths. The values by axis within one grain include tunnelling.", "Tunnelling isn't calculated again for the mean values without four-phonon scattering and with one isotope of each element, but is held at 0.22 W/(m K).", "By the fitted force constants, the lowest optical mode at Γ is 22 cm⁻¹, moving the atoms mostly along b, with 28% of its kinetic energy on Tl, 26% on As, 24% on Cu and 23% on O; and the lowest mode of the waves that double the cell, at q = (0, 0, 1/2), is 8 cm⁻¹, with 44% of its kinetic energy on Tl, 21% on As, 18% on O and 18% on Cu. Under 40 cm⁻¹ the fit can be off by tens of cm⁻¹, and can hide a weak instability. A mode can be low because its atoms are heavy, so these shares needn't show which atom is held most loosely.", "In its harmonic spectrum, by frozen waves, a mode at Γ or on the zone's boundary is too soft, beside the calculation's noise, to be sure of its frequency or that it's real.", "The remaining notes are on the crystal's structure and ground state.", "Without a U, the gap in r²SCAN of a compound with moments on an open d shell can be several times too narrow."]}, "run_times": {"this_property": ["Drawing of randomly displaced supercells: 2 s on 4 vCPUs (AMD EPYC).", "r²SCAN single point, 74 runs (spin-polarised): from 21 s (84 atoms, 6 k-points) to 9.1 min (140 atoms, 12 k-points) on 16 vCPUs, summing to 87 min.", "PBEsol+U single point, 2 runs (28 atoms, 24 k-points, spin-polarised): 66 to 70 s each on 4 vCPUs (Intel Xeon).", "PBEsol+U search for the lowest filling of the orbitals (28 atoms, 9 k-points, spin-polarised, light settings): 76 s on 4 vCPUs (Intel Xeon).", "PBEsol+U relaxation, 2 runs (28 atoms, spin-polarised): 40 s (24 k-points, 9 steps) and 41 s (100 k-points, 2 steps) on 16 vCPUs (AMD EPYC).", "PBEsol+U single point with band energies, 3 runs (28 atoms, 100 k-points, spin-polarised): from 42 s (bands at 46 k-points) to 1.8 min (bands at 47 k-points) on 16 vCPUs, summing to 3.7 min.", "PBEsol+U DFPT permittivity and Born charges with their ground state (28 atoms, 32 k-points, further k-points of its own for the field's response, spin-polarised): 3.0 min on 16 vCPUs (Intel Xeon).", "phono3py and FourPhonon, phonon Boltzmann transport with three-phonon scattering and randomly sampled four-phonon processes, after a fit of force constants to given forces (28 atoms, 210 three-phonon q-points): 11 min on 16 vCPUs (AMD EPYC).", "Together these used 28 vCPU-hours."]}}